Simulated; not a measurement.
{"film": "amorphous In₂O₃", "defect": "an oxygen vacancy", "method": "Plane-wave PAW DFT in VASP 6.6.1, with the potentials In_d, Ga_d_GW, Zn, O and H, at 450 eV, in a periodic amorphous cell of about 72 metal atoms, made self-consistent at the one k-point (¼, ¼, ¼). Each run begins with a rough one in PBEsol, which in a charged cell gives a BRMIX warning, as it starts from neutral atoms. Every run is a single point at a structure that r²SCAN relaxed in our DFT code, in a cell that a learned potential had quenched. A defect's structure is a minimum from a search about one site. It needn't be the lowest there, nor its charge the stable one. The cell has one defect for about 100 O, and a uniform background cancels any charge. Its O are matched to the perfect film's by the least movement, which also names any vacant site, and a distance from the defect is from the nearest of that site and its H. The O K edge is the absorption of X-rays by one O's 1s electron, in the dipole approximation, as the mean of three polarisations. The cell is made self-consistent, without spin, with a whole 1s electron or half of one taken from that O and from the cell, in the meta-GGA r²SCAN or LAK. With that density held, the empty levels are found at four special k-points. A line's energy is its level, plus the cost in total energy of the whole hole in the same functional, plus one constant for each method, which puts crystalline ZnO's highest peak at 537.6 eV, the median of seven published spectra, which span 1.1 eV. Lines are Gaussians, 1 eV wide at half height, and there are no vibrations or excitations of a second electron. Everything is for 528 to 548 eV. The edge is where the cross-section first reaches 0.25 Mb, the mean energy is weighted by it, and a peak is a maximum that stands out by 3% of the highest. An initial-state shift is the depth of r²SCAN's 1s level with no hole, less the mean in the perfect cell. For that, the levels of the half of the atoms that lie furthest from the defect are aligned with the perfect cell's. The O is the hydroxyl's, or at a vacancy the one within 4 Å whose level the vacancy changes most, up or down. It's compared with the O at the same site of the perfect film. A film's spectrum would be the mean over all its O. The initial-state shifts aren't corrected for the charged defect's periodic images or background. In, Ga and Zn count as bonded to O within 2.65, 2.35 and 2.5 Å, and to H within 2.45, 2.2 and 2.25, and H to O within 1.3.", "film's_making": "The film is modelled by 7 cubic, periodic and stoichiometric cells of 180 atoms, with no surface and no hydrogen of their own. A learned potential cooled each from a melt, at 30 K/ps from 1,900 to 700 K, at no pressure. Most compositions were cooled more slowly, but those like this one then tend to crystallise. 5 more of this film's cells were dropped for beginning to crystallise. r²SCAN relaxed the cells to zero pressure, though a cube keeps a shear stress of about 1 GPa, and aged them: it put a vacancy (neutral, and +2) or a proton at each O, or a hydride beside each metal atom, relaxed, undid that and relaxed again, and kept any form that was over 0.04 eV lower with no O–O or metal–metal bond. A wider search can still find lower ones. A sputtered or ALD film isn't made so, and its structure may differ.", "known_errors": "At three sites in r²SCAN with a whole hole, a 3×3×3 mesh in place of the four k-points changed the cross-section by 1% on average, and moved the edge and peaks by at most 0.1 eV, though a faint peak can come or go. No larger cell was tried, and no second code has repeated a spectrum.", "lab_check": "Six measured peaks of crystalline β-Ga₂O₃, In₂O₃ and Mg(OH)₂ were compared with our nearest ones. On the scale that we had fixed beforehand, from the highest peaks of ZnO and MgO, r²SCAN's with a whole hole were 1.0 eV off on average, or 30% of the peaks' spacing, which misses our bar of 15%. That matched different peaks of MgO, so after seeing the spectra we set the scale here on ZnO alone. On it the miss is 0.5 eV (15%) with a whole hole in either functional, which is no fresh test. Half a hole does as well on the oxides, but gives no separate first peak in the hydroxide. The heights weren't checked, and we found no measured spectrum of a film like these or of a defect.", "series": "O K edges: oxygen vacancies in amorphous In₂O₃", "cell": {"name": "cell 6, site 78", "atoms_with_no_defect": "In72 O108", "side_Å": 13.45, "film's_density_g/cm³": 6.77}, "charge": "+2", "metals_about_the_vacant_site_in_the_perfect_film": "In3", "atoms_within_4_Å_of_the_defect_or_described_below,_by_their_numbers_in_this_cell,_xyz_in_Å": "the vacant site: 0.00 0.00 0.00; In 33: 1.18 -0.18 1.91; In 35: 0.93 1.80 -1.02; O 122: -0.02 -1.92 1.48; O 107: 2.14 1.21 0.60; In 54: -2.26 0.17 -1.26; O 133: -0.95 1.83 -1.67; O 87: 1.67 0.19 -2.36; In 58: -1.21 -2.78 -0.06; O 173: -2.69 1.31 0.55; O 96: -2.72 -1.39 0.12; O 108: -1.15 -1.06 -2.63; O 85: 0.78 -2.86 -0.95; O 131: 0.58 1.61 2.77; O 139: -0.03 3.22 0.61; In 37: 2.36 -1.72 -1.92; In 44: -1.58 2.57 1.87; O 160: 2.79 -1.51 1.95; In 7: -3.21 -0.19 1.93; O 150: -1.87 0.90 3.25; In 41: 1.85 -3.29 1.08", "about_this_form": ["The film doesn't go back once this defect is undone, so its changes include a lasting rearrangement."], "O": "atom 107", "is": "the most changed O within 4 Å", "neighbours_(and_how_many_O_each_metal_has)": "In at 2.11 Å (5 O), In at 2.14 Å (5 O), In at 2.33 Å (6 O), In at 2.39 Å (6 O)", "from_the_defect_Å": 2.53, "in_the_perfect_film": "In at 2.20 Å (6 O), In at 2.21 Å (6 O), In at 2.23 Å (6 O), In at 2.31 Å (6 O)", "moved_from_there_Å": 0.38, "initial-state_shift_in_r²SCAN_eV": 0.32, "of_which_the_change_from_the_perfect_film_eV": 0.55, "absorption_in_the_perfect_film": {"cross-section_in_Mb_at_every_0.5_eV_from_528_eV": {"r²SCAN, whole hole": "0.00 0.00 0.00 0.00 0.02 0.05 0.14 0.29 0.48 0.67 0.87 1.11 1.09 0.79 0.58 0.47 0.46 0.55 0.73 0.84 0.84 0.85 0.78 0.63 0.52 0.47 0.43 0.38 0.37 0.35 0.29 0.29 0.34 0.36 0.36 0.34 0.31 0.29 0.28 0.29 0.30", "r²SCAN, half a hole": "0.00 0.00 0.01 0.02 0.05 0.12 0.21 0.34 0.47 0.61 0.90 1.23 1.20 0.92 0.65 0.52 0.55 0.68 0.82 0.92 1.04 1.08 0.99 0.84 0.72 0.64 0.56 0.51 0.47 0.39 0.35 0.39 0.42 0.42 0.41 0.38 0.34 0.33 0.32 0.32 0.34", "LAK, whole hole": "0.00 0.00 0.00 0.00 0.02 0.06 0.15 0.30 0.48 0.65 0.82 1.04 1.06 0.81 0.59 0.46 0.43 0.53 0.71 0.80 0.79 0.80 0.76 0.63 0.50 0.46 0.43 0.38 0.37 0.36 0.30 0.29 0.33 0.35 0.35 0.33 0.30 0.29 0.28 0.28 0.30"}, "peaks_in_eV_(and_Mb)": {"r²SCAN, whole hole": "533.7 (1.15), 538.4 (0.86), 544.6 (0.36)", "r²SCAN, half a hole": "533.7 (1.27), 538.4 (1.08), 544.2 (0.42)", "LAK, whole hole": "533.8 (1.10), 537.5 (0.81), 544.7 (0.35)"}, "edge_eV": {"r²SCAN, whole hole": 531.38, "r²SCAN, half a hole": 531.15, "LAK, whole hole": 531.36}, "mean_energy_eV": {"r²SCAN, whole hole": 538.11, "r²SCAN, half a hole": 538.23, "LAK, whole hole": 538.14}}, "absorption_with_the_defect": {"cross-section_in_Mb_at_every_0.5_eV_from_528_eV": {"r²SCAN, whole hole": "0.00 0.00 0.00 0.01 0.06 0.17 0.31 0.45 0.61 0.77 0.80 0.81 0.88 0.81 0.61 0.47 0.40 0.40 0.48 0.62 0.71 0.72 0.75 0.68 0.57 0.52 0.49 0.49 0.50 0.52 0.48 0.42 0.41 0.42 0.40 0.37 0.31 0.25 0.22 0.24 0.26", "r²SCAN, half a hole": "0.00 0.00 0.01 0.03 0.09 0.23 0.39 0.54 0.67 0.74 0.80 0.98 1.11 0.96 0.71 0.53 0.46 0.51 0.60 0.71 0.77 0.85 0.88 0.79 0.70 0.65 0.62 0.63 0.66 0.63 0.55 0.53 0.52 0.50 0.48 0.42 0.33 0.28 0.27 0.28 0.31", "LAK, whole hole": "0.00 0.00 0.00 0.02 0.11 0.22 0.32 0.43 0.60 0.74 0.74 0.74 0.84 0.80 0.61 0.47 0.39 0.38 0.46 0.59 0.67 0.69 0.72 0.66 0.55 0.51 0.48 0.47 0.49 0.52 0.49 0.42 0.40 0.40 0.40 0.37 0.31 0.24 0.22 0.23 0.26"}, "peaks_in_eV_(and_Mb)": {"r²SCAN, whole hole": "534.1 (0.88), 539.0 (0.75), 542.4 (0.52)", "r²SCAN, half a hole": "534.0 (1.11), 538.9 (0.89), 542.1 (0.67)", "LAK, whole hole": "534.2 (0.85), 539.0 (0.72), 542.6 (0.52)"}, "edge_eV": {"r²SCAN, whole hole": 530.79, "r²SCAN, half a hole": 530.57, "LAK, whole hole": 530.66}, "mean_energy_eV": {"r²SCAN, whole hole": 538.2, "r²SCAN, half a hole": 538.28, "LAK, whole hole": 538.2}}, "change_from_the_perfect_film_eV": {"edge": {"r²SCAN, whole hole": -0.6, "r²SCAN, half a hole": -0.58, "LAK, whole hole": -0.7}, "mean energy": {"r²SCAN, whole hole": 0.09, "r²SCAN, half a hole": 0.05, "LAK, whole hole": 0.06}}, "run_times": ["r²SCAN ground state, with core levels and field gradients, in VASP, 2 runs (179 to 180 atoms): 550 to 658 s each on 16 vCPUs (AMD EPYC, Intel Xeon).", "r²SCAN single point with a core hole, and its absorption at that density, in VASP, 2 runs (179 to 180 atoms): 1,903 to 2,569 s each on 16 vCPUs (AMD EPYC, Intel Xeon).", "r²SCAN single point with half a core hole, and its absorption at that density, in VASP, 2 runs (179 to 180 atoms): 2,638 to 2,930 s each on 16 vCPUs (AMD EPYC).", "LAK single point with a core hole, and its absorption at that density, in VASP, 2 runs (179 to 180 atoms): 2,100 to 2,118 s each on 16 vCPUs (Intel Xeon).", "LAK ground state, with core levels and field gradients, in VASP, 2 runs (179 to 180 atoms): 814 to 957 s each on 16 vCPUs (AMD EPYC)."]}